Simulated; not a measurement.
{"material": "monolayer WSi₂N₄ on Pd(111)", "family": "contacts to monolayer semiconductors", "design": {"channel": "WSi2N4", "contact": "Pd", "face": null}, "system": "monolayer WSi₂N₄ on Pd(111)", "channel": "WSi₂N₄", "contact": "Pd", "contact_structure": "fcc", "contact_face": "(111)", "method": "One unstrained sheet on a slab of the contact, relaxed in r²SCAN+rVV10 by our DFT code, with 0.1 eV of Gaussian smearing, from a structure that the learned potential PET-MAD had chosen and relaxed. The free sheet's HSE06 band edges, with spin–orbit shifts from r²SCAN in VASP, are placed by the electrostatic potential at the sheet's innermost atoms. The values are the cells' weighted mean.", "check_against_measurements": {"summary": "Against published spectra of 18 monolayers on clean conductors (such as those of Bruix et al.), hole barriers were 0.20 eV off (root mean square, and 0.64 at worst), and the change from one channel to another 0.13 eV off, while three monolayer transistors' electron barriers (Xing et al. and Liu et al.) were 0.16 to 0.63 eV under the calculated ones. The change from one contact to another is much less sure: in those spectra it was 0.23 eV off, no better than predicting no change (0.20), and in devices, mostly of thicker flakes that were calculated as one sheet, it was 0.34 eV off against 0.42, a gain that rests on one laboratory's series, with only 5 of 14 large calculated changes measured at half their size or more. One more measured contact gave no result, as its relaxation didn't settle. A later comparison, with one spectrum each of MoSSe, WSSe, PtTe₂, phosphorene, arsenene and PbI₂ (such as that of Sakano et al.), was worse: their hole barriers were 0.38 eV off (0.73 for phosphorene), and a change of channel 0.41 eV, against 0.73 for predicting none. Beyond those, only the dichalcogenides of Mo and W, PtSe₂, InSe and GaSe were compared. The other properties, the metallic compounds and most of the other contacts weren't.", "properties": {"electron barrier": {"bar": "missed, with an error of 0.23 eV in a change of contact in spectra, against 0.20 for predicting no change, though it met the bar in devices and, over all the spectra, for a change of channel", "least_change_taken_as_resolved": "0.45 eV"}, "hole barrier": {"bar": "missed, with an error of 0.23 eV in a change of contact in spectra, against 0.20 for predicting no change, though it met the bar in devices and, over all the spectra, for a change of channel", "least_change_taken_as_resolved": "0.45 eV"}}, "failed": {"a barrier's change between two contacts, against spectra": "an error in a change of 0.23 eV, against a bar of 0.40 and 0.20 for predicting no change, though it beat that against devices"}}, "limits": "This is an ideal, clean and static contact to an undoped sheet, unlike a metal that is evaporated straight onto one. The free sheet's edges are moved rigidly, which leaves out the contact's screening of the gap and the mixing of their states. Barriers read from transistors can be far lower. Only pure Fe, Co and Ni have spin, and no charge density wave is looked for, though a contact's free top layer can relax into one. The sheet can shift one thin slab's work function by up to about 0.3 eV.", "definitions": "The electron barrier is the sheet's conduction edge less the Fermi level, and the hole barrier the Fermi level less its valence edge. The spacing is between the two facing planes of atoms. The work of separation parts the two without letting either relax.", "free_sheet": {"structure": "MoSi₂N₄ type (α₁)", "lattice_A": [2.892, 2.892], "ionisation_energy_eV": 5.548, "electron_affinity_eV": 2.854}, "values": {"electron_barrier_eV": 1.317, "hole_barrier_eV": 1.377, "work_function_of_slab_underside_eV": 5.301, "vacuum_level_change_on_adding_sheet_eV": -1.125, "rigid_work_of_separation_J_per_m2": 0.637, "spacing_between_outer_planes_A": 2.764}, "cells": [{"contact_thickness": "4 planes", "contact_strains": [0.0103, 0.0103], "area_A2": 86.91, "weight": 0.5, "values": {"electron_barrier_eV": 1.355, "hole_barrier_eV": 1.34, "work_function_of_slab_underside_eV": 5.322, "vacuum_level_change_on_adding_sheet_eV": -1.107, "rigid_work_of_separation_J_per_m2": 0.62, "spacing_between_outer_planes_A": 2.778}, "largest_force_eV_per_A": 0.014, "structure_from_learned_potential": {"cell_A": [[0.0, 10.018, 0.0], [-8.676, -5.009, 0.0], [0.0, 0.0, 30.233]], "symbols": ["W", "N", "Si", "N", "N", "Si", "N", "W", "N", "Si", "N", "N", "Si", "N", "W", "N", "Si", "N", "N", "Si", "N", "W", "N", "Si", "N", "N", "Si", "N", "W", "N", "Si", "N", "N", "Si", "N", "W", "N", "Si", "N", "N", "Si", "N", "W", "N", "Si", "N", "N", "Si", "N", "W", "N", "Si", "N", "N", "Si", "N", "W", "N", "Si", "N", "N", "Si", "N", "W", "N", "Si", "N", "N", "Si", "N", "W", "N", "Si", "N", "N", "Si", "N", "W", "N", "Si", "N", "N", "Si", "N", "Pd", "Pd", "Pd", "Pd", "Pd", "Pd", "Pd", "Pd", "Pd", "Pd", "Pd", "Pd", "Pd", "Pd", "Pd", "Pd", "Pd", "Pd", "Pd", "Pd", "Pd", "Pd", "Pd", "Pd", "Pd", "Pd", "Pd", "Pd", "Pd", "Pd", "Pd", "Pd", "Pd", "Pd", "Pd", "Pd", "Pd", "Pd", "Pd", "Pd", "Pd", "Pd", "Pd", "Pd", "Pd", "Pd", "Pd", "Pd", "Pd", "Pd", "Pd", "Pd"], "positions_A": [[-11.942, 3.435, 19.727], [-11.942, 5.105, 20.997], [-11.942, 5.104, 22.724], [-10.495, 4.271, 23.231], [-11.946, 5.102, 18.456], [-11.936, 5.1, 16.736], [-10.495, 4.262, 16.246], [-9.048, 3.437, 19.725], [-9.05, 5.106, 20.996], [-9.05, 5.104, 22.723], [-7.603, 4.27, 23.231], [-9.052, 5.112, 18.456], [-9.053, 5.108, 16.734], [-7.607, 4.275, 16.249], [-10.496, 5.941, 19.729], [-10.495, 7.61, 20.999], [-10.495, 7.609, 22.726], [-9.048, 6.774, 23.232], [-10.496, 7.614, 18.463], [-10.497, 7.617, 16.745], [-9.057, 6.785, 16.237], [-11.941, 8.446, 19.734], [-11.941, 10.116, 21.0], [-11.941, 10.114, 22.726], [-10.495, 9.279, 23.233], [-11.942, 10.115, 18.464], [-11.944, 10.11, 16.747], [-10.495, 9.288, 16.251], [-7.604, 5.944, 19.726], [-7.604, 7.612, 20.996], [-7.603, 7.609, 22.723], [-6.157, 6.775, 23.232], [-7.603, 7.617, 18.45], [-7.61, 7.616, 16.731], [-6.169, 6.775, 16.219], [-9.048, 8.447, 19.73], [-9.048, 10.116, 20.998], [-9.049, 10.114, 22.725], [-7.603, 9.279, 23.232], [-9.044, 10.114, 18.457], [-9.047, 10.121, 16.738], [-7.599, 9.291, 16.217], [-10.493, 10.95, 19.73], [-10.495, 12.62, 20.996], [-10.495, 12.618, 22.724], [-9.049, 11.784, 23.231], [-10.498, 12.614, 18.456], [-10.494, 12.612, 16.735], [-9.041, 11.788, 16.245], [-4.712, 5.942, 19.73], [-4.713, 7.612, 20.996], [-4.712, 7.61, 22.724], [-3.265, 6.776, 23.232], [-4.716, 7.609, 18.451], [-4.715, 7.602, 16.732], [-3.271, 6.764, 16.237], [-6.157, 8.446, 19.726], [-6.158, 10.115, 20.996], [-6.158, 10.113, 22.724], [-4.712, 9.28, 23.232], [-6.153, 10.113, 18.45], [-6.149, 10.116, 16.731], [-4.706, 9.269, 16.217], [-7.6, 10.951, 19.727], [-7.604, 12.621, 20.996], [-7.604, 12.618, 22.724], [-6.158, 11.783, 23.232], [-7.596, 12.619, 18.456], [-7.596, 12.622, 16.735], [-6.142, 11.785, 16.232], [-4.711, 10.949, 19.729], [-4.713, 12.62, 20.999], [-4.712, 12.618, 22.726], [-3.266, 11.783, 23.232], [-4.709, 12.619, 18.463], [-4.703, 12.618, 16.745], [-3.258, 11.78, 16.248], [-6.156, 13.456, 19.729], [-6.16, 15.126, 20.997], [-6.158, 15.123, 22.724], [-4.712, 14.288, 23.233], [-6.158, 15.131, 18.457], [-6.162, 15.122, 16.737], [-4.714, 14.285, 16.253], [0.023, -0.017, 13.676], [-0.651, 2.649, 13.703], [-2.676, 0.786, 13.679], [-4.668, -1.117, 13.744], [-6.626, -3.101, 13.741], [-1.332, 5.378, 13.676], [-3.335, 3.466, 13.666], [-5.385, 1.558, 13.712], [-7.362, -0.417, 13.744], [-1.991, 8.122, 13.681], [-3.961, 6.191, 13.7], [-5.996, 4.237, 13.672], [-8.037, 2.302, 13.684], [-7.563, 3.853, 11.463], [-8.231, -3.468, 11.463], [-1.557, -0.385, 11.463], [-3.559, 7.706, 11.463], [-5.561, 5.779, 11.463], [-0.222, 4.238, 11.463], [-2.224, 2.312, 11.463], [-4.227, 0.385, 11.463], [-6.229, -1.541, 11.463], [-0.89, 6.935, 11.463], [-2.892, 5.009, 11.463], [-4.894, 3.082, 11.463], [-6.896, 1.156, 11.463], [-6.451, 2.697, 9.249], [-7.118, 5.394, 9.249], [-0.445, 8.476, 9.249], [-2.447, 6.55, 9.249], [-4.449, 4.624, 9.249], [-7.786, -1.926, 9.249], [-1.112, 1.156, 9.249], [-3.114, -0.771, 9.249], [-5.116, -2.697, 9.249], [-8.453, 0.771, 9.249], [-1.78, 3.853, 9.249], [-3.782, 1.926, 9.249], [-5.784, 0.0, 9.249], [-5.339, 1.541, 7.0], [-6.006, 4.238, 7.0], [-8.008, 2.312, 7.0], [-1.335, 5.394, 7.0], [-3.337, 3.468, 7.0], [-6.674, -3.082, 7.0], [0.0, 0.0, 7.0], [-2.002, 8.091, 7.0], [-4.004, 6.165, 7.0], [-7.341, -0.385, 7.0], [-0.667, 2.697, 7.0], [-2.669, 0.771, 7.0], [-4.672, -1.156, 7.0]]}, "structure_after_dft": {"cell_A": [[0.0, 10.018, 0.0], [-8.676, -5.009, 0.0], [0.0, 0.0, 30.233]], "symbols": ["W", "N", "Si", "N", "N", "Si", "N", "W", "N", "Si", "N", "N", "Si", "N", "W", "N", "Si", "N", "N", "Si", "N", "W", "N", "Si", "N", "N", "Si", "N", "W", "N", "Si", "N", "N", "Si", "N", "W", "N", "Si", "N", "N", "Si", "N", "W", "N", "Si", "N", "N", "Si", "N", "W", "N", "Si", "N", "N", "Si", "N", "W", "N", "Si", "N", "N", "Si", "N", "W", "N", "Si", "N", "N", "Si", "N", "W", "N", "Si", "N", "N", "Si", "N", "W", "N", "Si", "N", "N", "Si", "N", "Pd", "Pd", "Pd", "Pd", "Pd", "Pd", "Pd", "Pd", "Pd", "Pd", "Pd", "Pd", "Pd", "Pd", "Pd", "Pd", "Pd", "Pd", "Pd", "Pd", "Pd", "Pd", "Pd", "Pd", "Pd", "Pd", "Pd", "Pd", "Pd", "Pd", "Pd", "Pd", "Pd", "Pd", "Pd", "Pd", "Pd", "Pd", "Pd", "Pd", "Pd", "Pd", "Pd", "Pd", "Pd", "Pd", "Pd", "Pd", "Pd", "Pd", "Pd", "Pd"], "positions_A": [[-11.955, 3.418, 19.796], [-11.955, 5.088, 21.047], [-11.955, 5.089, 22.781], [-10.509, 4.254, 23.275], [-11.957, 5.087, 18.545], [-11.953, 5.087, 16.811], [-10.51, 4.251, 16.336], [-9.063, 3.419, 19.794], [-9.063, 5.088, 21.046], [-9.063, 5.089, 22.781], [-7.617, 4.254, 23.275], [-9.064, 5.091, 18.544], [-9.065, 5.09, 16.808], [-7.618, 4.256, 16.337], [-10.51, 5.923, 19.797], [-10.509, 7.593, 21.049], [-10.509, 7.593, 22.783], [-9.063, 6.758, 23.275], [-10.51, 7.594, 18.55], [-10.51, 7.596, 16.817], [-9.066, 6.764, 16.333], [-11.955, 8.428, 19.8], [-11.955, 10.098, 21.049], [-11.955, 10.098, 22.783], [-10.509, 9.263, 23.276], [-11.955, 10.098, 18.55], [-11.957, 10.096, 16.818], [-10.51, 9.266, 16.339], [-7.618, 5.925, 19.796], [-7.617, 7.594, 21.047], [-7.617, 7.593, 22.781], [-6.171, 6.759, 23.275], [-7.617, 7.596, 18.543], [-7.62, 7.596, 16.809], [-6.176, 6.759, 16.321], [-9.063, 8.428, 19.798], [-9.062, 10.098, 21.048], [-9.063, 10.098, 22.782], [-7.617, 9.263, 23.275], [-9.06, 10.097, 18.546], [-9.063, 10.1, 16.812], [-7.615, 9.268, 16.319], [-10.508, 10.932, 19.797], [-10.509, 12.602, 21.047], [-10.509, 12.602, 22.781], [-9.063, 11.768, 23.275], [-10.51, 12.6, 18.544], [-10.51, 12.6, 16.808], [-9.061, 11.768, 16.336], [-4.726, 5.924, 19.798], [-4.726, 7.594, 21.047], [-4.725, 7.594, 22.781], [-3.279, 6.759, 23.275], [-4.727, 7.593, 18.543], [-4.727, 7.59, 16.809], [-3.284, 6.753, 16.332], [-6.171, 8.428, 19.796], [-6.171, 10.097, 21.047], [-6.171, 10.098, 22.781], [-4.726, 9.263, 23.275], [-6.169, 10.097, 18.542], [-6.168, 10.099, 16.809], [-4.724, 9.259, 16.318], [-7.616, 10.933, 19.796], [-7.617, 12.602, 21.046], [-7.617, 12.602, 22.781], [-6.172, 11.767, 23.275], [-7.614, 12.602, 18.544], [-7.614, 12.603, 16.808], [-6.164, 11.767, 16.329], [-4.725, 10.932, 19.797], [-4.726, 12.602, 21.049], [-4.726, 12.602, 22.783], [-3.28, 11.767, 23.276], [-4.724, 12.602, 18.549], [-4.722, 12.602, 16.816], [-3.276, 11.766, 16.337], [-6.171, 13.438, 19.797], [-6.172, 15.107, 21.048], [-6.172, 15.107, 22.782], [-4.726, 14.272, 23.276], [-6.171, 15.11, 18.546], [-6.173, 15.106, 16.811], [-4.726, 14.27, 16.339], [0.004, -0.007, 13.546], [-0.668, 2.678, 13.551], [-2.676, 0.776, 13.546], [-4.67, -1.142, 13.579], [-6.661, -3.09, 13.574], [-1.333, 5.388, 13.542], [-3.338, 3.469, 13.531], [-5.357, 1.552, 13.558], [-7.351, -0.395, 13.576], [-1.996, 8.1, 13.548], [-3.986, 6.174, 13.553], [-6.004, 4.242, 13.543], [-8.018, 2.311, 13.548], [-7.563, 3.853, 11.31], [-8.231, -3.468, 11.31], [-1.557, -0.385, 11.31], [-3.559, 7.706, 11.31], [-5.561, 5.779, 11.31], [-0.222, 4.238, 11.31], [-2.224, 2.312, 11.31], [-4.227, 0.385, 11.31], [-6.229, -1.541, 11.31], [-0.89, 6.935, 11.31], [-2.892, 5.009, 11.31], [-4.894, 3.082, 11.31], [-6.896, 1.156, 11.31], [-6.451, 2.697, 9.101], [-7.118, 5.394, 9.101], [-0.445, 8.476, 9.101], [-2.447, 6.55, 9.101], [-4.449, 4.624, 9.101], [-7.786, -1.926, 9.101], [-1.112, 1.156, 9.101], [-3.114, -0.771, 9.101], [-5.116, -2.697, 9.101], [-8.453, 0.771, 9.101], [-1.78, 3.853, 9.101], [-3.782, 1.926, 9.101], [-5.784, 0.0, 9.101], [-5.339, 1.541, 6.863], [-6.006, 4.238, 6.863], [-8.008, 2.312, 6.863], [-1.335, 5.394, 6.863], [-3.337, 3.468, 6.863], [-6.674, -3.082, 6.863], [0.0, 0.0, 6.863], [-2.002, 8.091, 6.863], [-4.004, 6.165, 6.863], [-7.341, -0.385, 6.863], [-0.667, 2.697, 6.863], [-2.669, 0.771, 6.863], [-4.672, -1.156, 6.863]]}}, {"contact_thickness": "5 planes", "contact_strains": [0.0103, 0.0103], "area_A2": 86.91, "weight": 0.5, "values": {"electron_barrier_eV": 1.28, "hole_barrier_eV": 1.414, "work_function_of_slab_underside_eV": 5.281, "vacuum_level_change_on_adding_sheet_eV": -1.143, "rigid_work_of_separation_J_per_m2": 0.653, "spacing_between_outer_planes_A": 2.749}, "largest_force_eV_per_A": 0.017, "structure_from_learned_potential": {"cell_A": [[0.0, 10.018, 0.0], [-8.676, -5.009, 0.0], [0.0, 0.0, 32.468]], "symbols": ["W", "N", "Si", "N", "N", "Si", "N", "W", "N", "Si", "N", "N", "Si", "N", "W", "N", "Si", "N", "N", "Si", "N", "W", "N", "Si", "N", "N", "Si", "N", "W", "N", "Si", "N", "N", "Si", "N", "W", "N", "Si", "N", "N", "Si", "N", "W", "N", "Si", "N", "N", "Si", "N", "W", "N", "Si", "N", "N", "Si", "N", "W", "N", "Si", "N", "N", "Si", "N", "W", "N", "Si", "N", "N", "Si", "N", "W", "N", "Si", "N", "N", "Si", "N", "W", "N", "Si", "N", "N", "Si", "N", "Pd", "Pd", "Pd", "Pd", "Pd", "Pd", "Pd", "Pd", "Pd", "Pd", "Pd", "Pd", "Pd", "Pd", "Pd", "Pd", "Pd", "Pd", "Pd", "Pd", "Pd", "Pd", "Pd", "Pd", "Pd", "Pd", "Pd", "Pd", "Pd", "Pd", "Pd", "Pd", "Pd", "Pd", "Pd", "Pd", "Pd", "Pd", "Pd", "Pd", "Pd", "Pd", "Pd", "Pd", "Pd", "Pd", "Pd", "Pd", "Pd", "Pd", "Pd", "Pd", "Pd", "Pd", "Pd", "Pd", "Pd", "Pd", "Pd", "Pd", "Pd", "Pd", "Pd", "Pd", "Pd"], "positions_A": [[-11.944, 3.436, 21.962], [-11.945, 5.105, 23.232], [-11.944, 5.105, 24.96], [-10.497, 4.271, 25.467], [-11.949, 5.103, 20.691], [-11.938, 5.101, 18.971], [-10.497, 4.263, 18.481], [-9.051, 3.438, 21.96], [-9.053, 5.107, 23.231], [-9.052, 5.105, 24.958], [-7.606, 4.271, 25.467], [-9.055, 5.112, 20.691], [-9.056, 5.109, 18.968], [-7.609, 4.275, 18.484], [-10.499, 5.942, 21.964], [-10.498, 7.611, 23.235], [-10.498, 7.61, 24.961], [-9.051, 6.775, 25.467], [-10.499, 7.614, 20.698], [-10.5, 7.618, 18.98], [-9.059, 6.786, 18.472], [-11.943, 8.447, 21.969], [-11.944, 10.117, 23.236], [-11.944, 10.115, 24.962], [-10.497, 9.28, 25.468], [-11.944, 10.116, 20.7], [-11.947, 10.111, 18.983], [-10.498, 9.288, 18.486], [-7.607, 5.945, 21.962], [-7.606, 7.612, 23.231], [-7.606, 7.61, 24.959], [-6.16, 6.776, 25.467], [-7.606, 7.618, 20.685], [-7.612, 7.617, 18.966], [-6.172, 6.776, 18.454], [-9.05, 8.448, 21.965], [-9.05, 10.117, 23.233], [-9.052, 10.114, 24.96], [-7.606, 9.28, 25.467], [-9.046, 10.115, 20.692], [-9.05, 10.122, 18.973], [-7.601, 9.291, 18.452], [-10.496, 10.95, 21.966], [-10.497, 12.621, 23.232], [-10.498, 12.619, 24.959], [-9.052, 11.785, 25.467], [-10.5, 12.615, 20.692], [-10.497, 12.612, 18.97], [-9.043, 11.789, 18.48], [-4.715, 5.943, 21.966], [-4.715, 7.612, 23.232], [-4.714, 7.61, 24.959], [-3.268, 6.777, 25.467], [-4.719, 7.61, 20.686], [-4.717, 7.602, 18.967], [-3.274, 6.765, 18.472], [-6.16, 8.447, 21.961], [-6.16, 10.116, 23.231], [-6.16, 10.114, 24.959], [-4.714, 9.28, 25.467], [-6.156, 10.114, 20.685], [-6.151, 10.117, 18.966], [-4.709, 9.27, 18.452], [-7.603, 10.952, 21.962], [-7.606, 12.622, 23.231], [-7.607, 12.619, 24.959], [-6.161, 11.784, 25.467], [-7.598, 12.62, 20.691], [-7.598, 12.623, 18.969], [-6.144, 11.786, 18.467], [-4.714, 10.95, 21.965], [-4.716, 12.62, 23.235], [-4.715, 12.618, 24.961], [-3.268, 11.784, 25.468], [-4.712, 12.62, 20.698], [-4.705, 12.619, 18.98], [-3.26, 11.781, 18.483], [-6.159, 13.457, 21.964], [-6.162, 15.127, 23.233], [-6.161, 15.124, 24.96], [-4.714, 14.289, 25.468], [-6.16, 15.132, 20.692], [-6.164, 15.123, 18.972], [-4.717, 14.286, 18.488], [0.024, -0.018, 15.916], [-0.652, 2.648, 15.942], [-2.676, 0.786, 15.918], [-4.668, -1.117, 15.983], [-6.625, -3.102, 15.98], [-1.333, 5.377, 15.915], [-3.335, 3.466, 15.906], [-5.386, 1.559, 15.951], [-7.363, -0.417, 15.983], [-1.991, 8.122, 15.92], [-3.96, 6.191, 15.939], [-5.995, 4.237, 15.911], [-8.037, 2.301, 15.923], [-7.563, 3.853, 13.698], [-8.231, -3.468, 13.698], [-1.557, -0.385, 13.698], [-3.559, 7.706, 13.698], [-5.561, 5.779, 13.698], [-0.222, 4.238, 13.698], [-2.224, 2.312, 13.698], [-4.227, 0.385, 13.698], [-6.229, -1.541, 13.698], [-0.89, 6.935, 13.698], [-2.892, 5.009, 13.698], [-4.894, 3.082, 13.698], [-6.896, 1.156, 13.698], [-6.451, 2.697, 11.475], [-7.118, 5.394, 11.475], [-0.445, 8.476, 11.475], [-2.447, 6.55, 11.475], [-4.449, 4.624, 11.475], [-7.786, -1.926, 11.475], [-1.112, 1.156, 11.475], [-3.114, -0.771, 11.475], [-5.116, -2.697, 11.475], [-8.453, 0.771, 11.475], [-1.78, 3.853, 11.475], [-3.782, 1.926, 11.475], [-5.784, 0.0, 11.475], [-5.339, 1.541, 9.25], [-6.006, 4.238, 9.25], [-8.008, 2.312, 9.25], [-1.335, 5.394, 9.25], [-3.337, 3.468, 9.25], [-6.674, -3.082, 9.25], [0.0, 0.0, 9.25], [-2.002, 8.091, 9.25], [-4.004, 6.165, 9.25], [-7.341, -0.385, 9.25], [-0.667, 2.697, 9.25], [-2.669, 0.771, 9.25], [-4.672, -1.156, 9.25], [-4.227, 0.385, 7.0], [-4.894, 3.082, 7.0], [-6.896, 1.156, 7.0], [-0.222, 4.238, 7.0], [-2.224, 2.312, 7.0], [-5.561, 5.779, 7.0], [-7.563, 3.853, 7.0], [-0.89, 6.935, 7.0], [-2.892, 5.009, 7.0], [-6.229, -1.541, 7.0], [-8.231, -3.468, 7.0], [-1.557, -0.385, 7.0], [-3.559, 7.706, 7.0]]}, "structure_after_dft": {"cell_A": [[0.0, 10.018, 0.0], [-8.676, -5.009, 0.0], [0.0, 0.0, 32.468]], "symbols": ["W", "N", "Si", "N", "N", "Si", "N", "W", "N", "Si", "N", "N", "Si", "N", "W", "N", "Si", "N", "N", "Si", "N", "W", "N", "Si", "N", "N", "Si", "N", "W", "N", "Si", "N", "N", "Si", "N", "W", "N", "Si", "N", "N", "Si", "N", "W", "N", "Si", "N", "N", "Si", "N", "W", "N", "Si", "N", "N", "Si", "N", "W", "N", "Si", "N", "N", "Si", "N", "W", "N", "Si", "N", "N", "Si", "N", "W", "N", "Si", "N", "N", "Si", "N", "W", "N", "Si", "N", "N", "Si", "N", "Pd", "Pd", "Pd", "Pd", "Pd", "Pd", "Pd", "Pd", "Pd", "Pd", "Pd", "Pd", "Pd", "Pd", "Pd", "Pd", "Pd", "Pd", "Pd", "Pd", "Pd", "Pd", "Pd", "Pd", "Pd", "Pd", "Pd", "Pd", "Pd", "Pd", "Pd", "Pd", "Pd", "Pd", "Pd", "Pd", "Pd", "Pd", "Pd", "Pd", "Pd", "Pd", "Pd", "Pd", "Pd", "Pd", "Pd", "Pd", "Pd", "Pd", "Pd", "Pd", "Pd", "Pd", "Pd", "Pd", "Pd", "Pd", "Pd", "Pd", "Pd", "Pd", "Pd", "Pd", "Pd"], "positions_A": [[-11.957, 3.419, 22.043], [-11.957, 5.088, 23.296], [-11.956, 5.09, 25.03], [-10.51, 4.255, 25.523], [-11.959, 5.088, 20.792], [-11.955, 5.087, 19.058], [-10.512, 4.251, 18.583], [-9.064, 3.42, 22.041], [-9.065, 5.089, 23.294], [-9.064, 5.09, 25.029], [-7.619, 4.255, 25.523], [-9.066, 5.092, 20.791], [-9.067, 5.091, 19.054], [-7.62, 4.256, 18.584], [-10.511, 5.924, 22.044], [-10.51, 7.593, 23.297], [-10.51, 7.594, 25.031], [-9.064, 6.759, 25.524], [-10.511, 7.595, 20.797], [-10.512, 7.597, 19.064], [-9.068, 6.766, 18.579], [-11.956, 8.429, 22.048], [-11.956, 10.099, 23.298], [-11.956, 10.099, 25.032], [-10.51, 9.264, 25.525], [-11.957, 10.098, 20.798], [-11.959, 10.096, 19.065], [-10.512, 9.266, 18.587], [-7.619, 5.925, 22.043], [-7.618, 7.594, 23.295], [-7.618, 7.594, 25.03], [-6.172, 6.759, 25.524], [-7.618, 7.597, 20.79], [-7.622, 7.597, 19.056], [-6.179, 6.76, 18.566], [-9.064, 8.429, 22.045], [-9.063, 10.099, 23.296], [-9.064, 10.099, 25.03], [-7.618, 9.264, 25.524], [-9.062, 10.097, 20.793], [-9.065, 10.101, 19.059], [-7.617, 9.269, 18.565], [-10.51, 10.933, 22.045], [-10.51, 12.603, 23.295], [-10.51, 12.603, 25.029], [-9.064, 11.768, 25.524], [-10.512, 12.6, 20.791], [-10.512, 12.599, 19.055], [-9.062, 11.768, 18.583], [-4.727, 5.925, 22.045], [-4.727, 7.594, 23.295], [-4.727, 7.594, 25.03], [-3.281, 6.76, 25.524], [-4.729, 7.594, 20.79], [-4.729, 7.59, 19.056], [-3.286, 6.753, 18.578], [-6.173, 8.429, 22.043], [-6.173, 10.098, 23.295], [-6.173, 10.098, 25.03], [-4.727, 9.264, 25.524], [-6.171, 10.097, 20.789], [-6.17, 10.099, 19.055], [-4.726, 9.258, 18.564], [-7.617, 10.934, 22.043], [-7.619, 12.603, 23.294], [-7.619, 12.603, 25.029], [-6.173, 11.768, 25.524], [-7.615, 12.602, 20.791], [-7.616, 12.604, 19.054], [-6.165, 11.767, 18.576], [-4.727, 10.933, 22.045], [-4.728, 12.602, 23.297], [-4.727, 12.603, 25.031], [-3.281, 11.768, 25.525], [-4.726, 12.603, 20.796], [-4.723, 12.602, 19.063], [-3.278, 11.767, 18.585], [-6.173, 13.438, 22.044], [-6.174, 15.108, 23.296], [-6.173, 15.108, 25.03], [-4.727, 14.273, 25.525], [-6.173, 15.111, 20.793], [-6.175, 15.106, 19.058], [-4.728, 14.27, 18.587], [0.006, -0.008, 15.821], [-0.666, 2.674, 15.826], [-2.676, 0.778, 15.82], [-4.671, -1.138, 15.855], [-6.656, -3.093, 15.851], [-1.334, 5.387, 15.817], [-3.339, 3.469, 15.805], [-5.362, 1.553, 15.833], [-7.355, -0.399, 15.853], [-1.996, 8.104, 15.824], [-3.983, 6.177, 15.828], [-6.002, 4.241, 15.818], [-8.021, 2.31, 15.823], [-7.563, 3.853, 13.584], [-8.231, -3.468, 13.584], [-1.557, -0.385, 13.584], [-3.559, 7.706, 13.584], [-5.561, 5.779, 13.584], [-0.222, 4.238, 13.584], [-2.224, 2.312, 13.584], [-4.227, 0.385, 13.584], [-6.229, -1.541, 13.584], [-0.89, 6.935, 13.584], [-2.892, 5.009, 13.584], [-4.894, 3.082, 13.584], [-6.896, 1.156, 13.584], [-6.451, 2.697, 11.374], [-7.118, 5.394, 11.374], [-0.445, 8.476, 11.374], [-2.447, 6.55, 11.374], [-4.449, 4.624, 11.374], [-7.786, -1.926, 11.374], [-1.112, 1.156, 11.374], [-3.114, -0.771, 11.374], [-5.116, -2.697, 11.374], [-8.453, 0.771, 11.374], [-1.78, 3.853, 11.374], [-3.782, 1.926, 11.374], [-5.784, 0.0, 11.374], [-5.339, 1.541, 9.16], [-6.006, 4.238, 9.16], [-8.008, 2.312, 9.16], [-1.335, 5.394, 9.16], [-3.337, 3.468, 9.16], [-6.674, -3.082, 9.16], [0.0, 0.0, 9.16], [-2.002, 8.091, 9.16], [-4.004, 6.165, 9.16], [-7.341, -0.385, 9.16], [-0.667, 2.697, 9.16], [-2.669, 0.771, 9.16], [-4.672, -1.156, 9.16], [-4.227, 0.385, 6.923], [-4.894, 3.082, 6.923], [-6.896, 1.156, 6.923], [-0.222, 4.238, 6.923], [-2.224, 2.312, 6.923], [-5.561, 5.779, 6.923], [-7.563, 3.853, 6.923], [-0.89, 6.935, 6.923], [-2.892, 5.009, 6.923], [-6.229, -1.541, 6.923], [-8.231, -3.468, 6.923], [-1.557, -0.385, 6.923], [-3.559, 7.706, 6.923]]}}], "run_times": ["starting structure from the learned potential PET-MAD, 2 runs (136 to 149 atoms): 63 to 73 s each on 16 vCPUs (AMD EPYC).", "r²SCAN+rVV10 relaxation in our DFT code, 2 runs (136 to 149 atoms): 512 to 947 s each on 60 vCPUs (Intel Xeon).", "r²SCAN+rVV10 single point in our DFT code, 2 runs (136 to 149 atoms): 244 to 306 s each on 60 vCPUs (AMD EPYC).", "r²SCAN+rVV10 single points on the whole and its two parts in our DFT code, 2 runs (136 to 149 atoms): 157 to 266 s each on 60 vCPUs (AMD EPYC, Intel Xeon)."]}